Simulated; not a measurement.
{"material": "amorphous SiO₂/largely crystalline HfO₂ with an oxide layer of 75% Ga and 25% W", "family": "dipole layers between amorphous silica and largely crystalline hafnia", "design": {"dopant": "W", "codopant": "Ga", "share": 75}, "added_cations_1e14_per_cm2": {"Ga": 5.44, "W": 1.81}, "method": "Learned potentials made this structure. NEP89 quenched the two films, and PET-MAD relaxed them, and then, with every mass set to 25 u, melted the middle of the stack at 5000 K, held it at 3200 K for 4.5 ps, cooled it to 1400 K in 9 ps and then to 100 K, and relaxed it. r²SCAN at 500 eV (PAW, Γ point, dipole correction) then relaxed it for up to 12 steps, towards 0.12 eV/Å. Atoms tagged 0 stayed where the potentials put them, and those tagged 2 moved as one body. The undoped stacks' and crystalline oxides' values were calculated beforehand in the DFT code, with the same PAW files. A threshold shift is the vacuum step of a blank, which is the same stack with a layer of HfO₂, less this stack's.", "check_against_measurements": "This method missed its check: for six elements, differences between mean shifts were 0.32 V off, where 0.25 was allowed and predicting no change gives 0.44. That supports a large change's direction, and not its size. The other quantities are unchecked. No measured shift was compared for Ga. No measured shift was compared for W.", "limits": "There is no silicon channel, gate metal or fixed charge, and the layer was put at the interface by hand. The potentials have no explicit long-range electrostatics. PET-MAD's energies favour large dipoles more than r²SCAN's do, so it probably exaggerates differences between layers. The slab's free faces can set its gap. The melt's height is fixed by an assumed volume for each oxide, which the added thickness mostly repeats.", "note": "This is one small glass. Its step scatters from glass to glass by 0.6 to 1.2 V, depending on the layer, so only the mean of many is a prediction. A state's shares are as the DFT code divides it among the atoms, and another division would give other shares.", "zero_of_the_shifts": "The blank only adds HfO₂ to HfO₂, which should shift nothing, yet its vacuum step lies 0.26 ± 0.05 V from that of the stack with no layer, for an unknown cause. So the zero of these shifts is unsure by about that much, and those from the blank were mostly more negative than the measured ones.", "threshold_shift_of_all_cells_V": {"mean": 0.185, "standard_error": 0.071, "cells": 127, "mean_from_the_stack_with_no_layer": 0.453}, "r2SCAN": {"vacuum_step_hafnia_less_silica_eV": -1.737, "slab_gap_eV": 3.539, "highest_filled_state_shares": {"O": 0.94, "Si": 0.0, "Hf": 0.04, "Ga": 0.01, "W": 0.0}, "lowest_empty_state_shares": {"O": 0.39, "Si": 0.0, "Hf": 0.08, "Ga": 0.01, "W": 0.53}, "threshold_shift_V": 0.853, "largest_force_left_eV_per_angstrom": 5.024, "dopants": {"Ga": {"effective_coordination_number": 4.31, "oxygen_bond_angstrom": 1.892, "share_of_its_oxygens_on_Si": 0.1, "share_of_its_oxygens_on_Hf": 0.76}, "W": {"effective_coordination_number": 4.32, "oxygen_bond_angstrom": 1.829, "share_of_its_oxygens_on_Si": 0.0, "share_of_its_oxygens_on_Hf": 0.67}}, "Si_O_Si_bridges": 48, "oxygens_on_one_Si": 1, "O_O_bonds": 0}, "structure_from_the_learned_potentials": {"cell_angstrom": [10.5, 10.5, 29.0], "elements": "O Si O O O O Si O O O Si O O Si O O Si Si Si O O Si O O O Si Si O Si O O O Si O O Si Si O O Si O Si O Si O O O O Si Si O O Si O O Si O O Si O O O O O O O Si O O O Si O O O Hf O O O O O Hf O O Hf O O Hf O O O Hf O O O Hf O O O Hf O Hf O O O O O O O O O O O Hf O O Hf Hf Hf O O Hf O O Hf Hf Hf Hf Hf Hf Hf O O O Hf Hf Hf O O O O O O Hf O O O O O Ga Ga Ga Ga W O O O O O O O W O Ga O O O Ga", "tags": "01001000101100110111010010110011010010011000100000010010000101110110111111221222111211221221211221211122211212222211212222212122211111112111121211111111111111111111111", "positions_angstrom": [[7.891, 5.193, 6.278], [9.344, 1.786, 10.342], [6.822, 0.282, 8.008], [1.609, 0.13, 7.959], [1.873, 1.55, 10.248], [0.536, 1.276, 5.837], [8.693, 3.921, 6.943], [8.406, 7.182, 7.98], [3.518, 9.004, 11.947], [0.491, 7.145, 7.872], [8.842, 4.685, 10.056], [7.817, 1.707, 9.827], [2.058, 3.404, 5.329], [9.74, 7.282, 8.918], [9.703, 6.095, 10.064], [7.071, 8.942, 9.878], [4.563, 2.6, 8.217], [2.404, 7.958, 11.341], [3.301, 5.088, 11.442], [7.339, 5.023, 10.579], [5.439, 8.671, 7.712], [10.012, 9.334, 11.073], [3.94, 5.146, 5.19], [1.858, 6.798, 5.599], [3.07, 5.216, 9.827], [4.308, 0.776, 5.888], [6.048, 5.964, 10.9], [0.948, 8.682, 11.538], [6.03, 9.64, 8.862], [7.02, 7.79, 5.806], [6.1, 9.839, 12.16], [3.923, 1.078, 11.9], [7.302, 1.797, 8.274], [9.865, 8.768, 9.554], [4.41, 7.724, 5.444], [0.564, 7.515, 6.276], [7.152, 8.691, 11.477], [9.622, 7.086, 5.648], [4.414, 2.258, 5.14], [3.165, 2.224, 10.975], [6.95, 1.894, 15.053], [1.221, 1.483, 8.761], [6.127, 2.892, 8.315], [3.434, 6.524, 5.926], [4.905, 5.17, 11.73], [3.928, 3.719, 7.262], [5.436, 10.142, 5.531], [4.317, 1.161, 7.48], [8.194, 6.815, 6.399], [3.628, 3.622, 5.674], [8.135, 2.38, 6.99], [2.547, 6.452, 12.042], [0.884, 2.815, 6.258], [3.536, 6.479, 7.536], [10.137, 1.552, 8.961], [1.424, 10.497, 6.337], [8.848, 4.271, 8.503], [2.868, 0.084, 5.6], [5.616, 8.594, 6.095], [9.485, 3.366, 10.854], [0.703, 9.109, 6.018], [6.553, 7.229, 11.796], [2.792, 3.574, 11.808], [4.842, 10.16, 9.864], [10.112, 3.799, 6.169], [4.108, 2.618, 9.744], [3.702, 6.532, 9.112], [1.507, 2.741, 7.774], [5.286, 6.548, 9.567], [8.72, 8.724, 11.865], [4.584, 10.132, 11.468], [2.861, 7.774, 9.779], [5.813, 3.45, 17.018], [7.941, 1.277, 17.954], [10.016, 0.604, 22.331], [8.269, 9.988, 22.044], [3.201, 3.257, 19.544], [6.517, 9.666, 23.856], [8.268, 7.264, 21.852], [8.264, 2.015, 21.844], [7.967, 2.286, 19.723], [2.844, 4.08, 16.886], [1.464, 0.911, 18.192], [4.766, 8.518, 23.433], [9.97, 6.526, 20.14], [3.56, 1.58, 15.383], [1.265, 8.52, 23.437], [1.265, 4.742, 22.046], [9.859, 3.275, 16.415], [4.766, 9.989, 22.041], [8.265, 3.266, 23.43], [9.939, 1.259, 19.984], [8.266, 4.739, 22.044], [1.029, 9.846, 14.224], [8.129, 7.368, 19.714], [3.017, 1.973, 23.8], [3.02, 7.224, 23.809], [9.71, 5.846, 17.192], [6.516, 5.853, 22.335], [0.889, 8.944, 18.741], [6.577, 0.043, 14.634], [0.642, 3.709, 18.677], [4.764, 4.741, 22.045], [6.513, 7.225, 23.804], [6.515, 1.974, 23.798], [3.036, 6.005, 20.248], [4.856, 8.591, 18.08], [4.762, 7.266, 21.849], [3.09, 8.484, 19.877], [4.764, 2.015, 21.844], [10.012, 1.972, 23.803], [1.265, 9.99, 22.044], [3.015, 0.604, 22.329], [1.262, 7.268, 21.854], [2.999, 9.529, 16.578], [6.513, 10.038, 18.525], [8.267, 8.518, 23.435], [3.003, 10.014, 18.568], [3.014, 9.666, 23.857], [1.262, 2.017, 21.847], [4.764, 3.266, 23.43], [10.018, 9.664, 23.86], [10.013, 7.222, 23.812], [4.775, 8.277, 16.067], [10.015, 5.856, 22.338], [1.412, 2.212, 19.7], [1.264, 3.268, 23.432], [6.518, 0.602, 22.329], [3.014, 5.856, 22.337], [2.811, 10.41, 14.854], [6.419, 8.544, 19.982], [4.786, 5.729, 18.347], [6.736, 0.734, 20.222], [7.762, 2.946, 16.519], [4.791, 7.299, 19.728], [10.067, 10.392, 18.262], [6.515, 4.414, 23.858], [6.589, 5.986, 20.176], [4.136, 4.28, 14.499], [6.072, 3.176, 19.855], [3.482, 6.981, 15.605], [10.015, 4.413, 23.86], [1.353, 7.226, 19.67], [3.014, 4.414, 23.86], [8.535, 9.167, 18.832], [2.953, 0.814, 20.271], [4.642, 9.578, 14.466], [1.648, 6.002, 18.102], [4.298, 3.152, 15.918], [4.604, 2.038, 19.882], [3.122, 4.86, 18.582], [2.933, 5.321, 15.288], [8.01, 6.596, 16.07], [9.817, 0.477, 11.23], [8.27, 9.927, 14.095], [9.869, 10.372, 16.409], [6.478, 7.265, 15.385], [9.239, 7.652, 15.3], [6.452, 9.804, 16.457], [4.755, 0.688, 18.537], [0.444, 4.62, 16.982], [7.476, 6.8, 17.812], [6.234, 4.596, 18.66], [1.093, 5.156, 15.36], [7.871, 4.89, 15.563], [7.996, 3.903, 18.433], [9.861, 9.481, 14.846]]}, "structure_after_r2SCAN": {"cell_angstrom": [10.5, 10.5, 29.0], "elements": "O Si O O O O Si O O O Si O O Si O O Si Si Si O O Si O O O Si Si O Si O O O Si O O Si Si O O Si O Si O Si O O O O Si Si O O Si O O Si O O Si O O O O O O O Si O O O Si O O O Hf O O O O O Hf O O Hf O O Hf O O O Hf O O O Hf O O O Hf O Hf O O O O O O O O O O O Hf O O Hf Hf Hf O O Hf O O Hf Hf Hf Hf Hf Hf Hf O O O Hf Hf Hf O O O O O O Hf O O O O O Ga Ga Ga Ga W O O O O O O O W O Ga O O O Ga", "tags": "01001000101100110111010010110011010010011000100000010010000101110110111111221222111211221221211221211122211212222211212222212122211111112111121211111111111111111111111", "positions_angstrom": [[7.891, 5.193, 6.278], [9.357, 1.804, 10.324], [6.822, 0.282, 8.008], [1.609, 0.13, 7.959], [1.836, 1.621, 10.242], [0.536, 1.276, 5.837], [8.693, 3.921, 6.943], [8.406, 7.182, 7.98], [3.532, 9.029, 11.878], [0.491, 7.145, 7.872], [8.873, 4.7, 10.048], [7.824, 1.726, 9.823], [2.058, 3.404, 5.329], [9.74, 7.282, 8.918], [9.741, 6.098, 10.051], [7.095, 8.94, 9.841], [4.563, 2.6, 8.217], [2.386, 8.012, 11.315], [3.415, 5.155, 11.875], [7.38, 5.071, 10.543], [5.439, 8.671, 7.712], [9.995, 9.355, 11.078], [3.94, 5.146, 5.19], [1.858, 6.798, 5.599], [3.135, 5.266, 10.161], [4.308, 0.776, 5.888], [6.091, 6.002, 10.871], [0.938, 8.74, 11.556], [6.03, 9.64, 8.862], [7.02, 7.79, 5.806], [6.091, 9.913, 12.034], [3.785, 1.097, 11.909], [7.302, 1.797, 8.274], [9.832, 8.752, 9.583], [4.41, 7.724, 5.444], [0.564, 7.515, 6.276], [7.141, 8.762, 11.457], [9.622, 7.086, 5.648], [4.414, 2.258, 5.14], [3.13, 2.296, 10.934], [6.784, 3.09, 14.484], [1.221, 1.483, 8.761], [6.127, 2.892, 8.315], [3.434, 6.524, 5.926], [5.068, 5.158, 11.772], [3.928, 3.719, 7.262], [5.436, 10.142, 5.531], [4.317, 1.161, 7.48], [8.194, 6.815, 6.399], [3.628, 3.622, 5.674], [8.135, 2.38, 6.99], [2.524, 6.613, 12.186], [0.884, 2.815, 6.258], [3.536, 6.479, 7.536], [10.13, 1.566, 8.926], [1.424, 10.497, 6.337], [8.848, 4.271, 8.503], [2.868, 0.084, 5.6], [5.616, 8.594, 6.095], [9.508, 3.379, 10.837], [0.703, 9.109, 6.018], [6.584, 7.282, 11.759], [2.845, 3.545, 11.901], [4.829, 10.232, 9.825], [10.112, 3.799, 6.169], [4.119, 2.618, 9.741], [3.662, 6.46, 9.173], [1.507, 2.741, 7.774], [5.274, 6.55, 9.56], [8.692, 8.848, 11.936], [4.568, 10.167, 11.439], [2.808, 7.754, 9.763], [5.543, 4.847, 16.246], [7.724, 2.592, 17.349], [9.734, 1.888, 21.71], [7.986, 11.272, 21.423], [2.948, 4.524, 18.802], [6.234, 10.95, 23.235], [7.985, 8.548, 21.231], [7.982, 3.298, 21.224], [7.689, 3.575, 19.1], [2.648, 5.473, 16.097], [1.204, 2.178, 17.574], [4.483, 9.802, 22.812], [9.704, 7.805, 19.527], [3.413, 2.805, 14.895], [0.982, 9.804, 22.816], [0.982, 6.025, 21.426], [9.646, 4.55, 15.764], [4.483, 11.273, 21.421], [7.983, 4.549, 22.81], [9.679, 2.583, 19.361], [7.984, 6.023, 21.424], [0.983, 11.08, 13.674], [7.874, 8.65, 19.101], [2.734, 3.257, 23.179], [2.738, 8.508, 23.188], [9.45, 7.093, 16.637], [6.233, 7.137, 21.715], [0.622, 10.209, 18.063], [6.579, 1.183, 14.172], [0.497, 4.978, 17.977], [4.481, 6.024, 21.424], [6.23, 8.509, 23.183], [6.232, 3.257, 23.178], [2.76, 7.272, 19.613], [4.637, 9.866, 17.5], [4.479, 8.549, 21.228], [2.808, 9.76, 19.221], [4.481, 3.298, 21.224], [9.73, 3.256, 23.182], [0.983, 11.274, 21.423], [2.733, 1.888, 21.709], [0.98, 8.551, 21.233], [2.87, 10.732, 15.898], [6.256, 11.285, 17.983], [7.985, 9.801, 22.814], [2.73, 11.264, 17.88], [2.732, 10.95, 23.236], [0.98, 3.301, 21.226], [4.482, 4.549, 22.81], [9.735, 10.948, 23.239], [9.73, 8.506, 23.192], [4.63, 9.426, 15.503], [9.733, 7.139, 21.718], [1.164, 3.474, 19.079], [0.981, 4.551, 22.812], [6.235, 1.886, 21.708], [2.732, 7.139, 21.716], [2.811, 11.671, 14.147], [6.158, 9.809, 19.429], [4.519, 7.053, 17.686], [6.447, 2.051, 19.61], [7.528, 4.259, 15.874], [4.511, 8.579, 19.118], [9.791, 11.702, 17.636], [6.232, 5.697, 23.237], [6.312, 7.256, 19.539], [3.435, 5.255, 13.52], [5.775, 4.456, 19.173], [3.433, 8.118, 14.843], [9.732, 5.696, 23.24], [1.076, 8.512, 19.028], [2.731, 5.697, 23.239], [8.304, 10.478, 18.32], [2.687, 2.091, 19.637], [4.654, 10.758, 13.963], [1.412, 7.318, 17.448], [4.025, 4.478, 15.196], [4.33, 3.311, 19.237], [2.856, 6.154, 17.884], [2.558, 6.619, 14.38], [7.855, 7.892, 15.458], [9.875, 0.494, 11.163], [8.255, 11.27, 13.392], [9.607, 11.689, 15.778], [6.359, 8.544, 14.686], [9.111, 8.964, 14.769], [6.437, 10.954, 15.965], [4.487, 1.948, 17.897], [0.205, 5.907, 16.324], [7.252, 8.141, 17.173], [5.951, 5.906, 18.024], [0.751, 6.524, 14.681], [7.733, 6.181, 14.907], [7.702, 5.198, 17.803], [9.787, 10.768, 14.232]]}, "run_times": ["melt and quench of 2 cells with the learned potential PET-MAD, 64 runs (167 atoms): 2,090 to 6,713 s each on 4 vCPUs (AMD EPYC, Intel Xeon).", "r²SCAN relaxation, 127 runs (167 atoms): 114 to 1,337 s each on 16 vCPUs (AMD EPYC, Intel Xeon).", "HSE06 single point, 4 runs (167 atoms): 432 to 1,443 s each on 16 vCPUs (AMD EPYC, Intel Xeon)."]}